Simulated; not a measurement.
{"material": "Im-3m Fe(110) on P6/mmm NbAu₂(11-20)", "family": "joints between two conductors", "design": {"substrate": "NbAu2", "film": "Fe", "fit": 1}, "method": "One abrupt interface between two stoichiometric slabs in vacuum, at 0 K, with the film strained to the substrate. Indices are on the axes of each space group's standard setting. Each crystal was relaxed beforehand in r²SCAN+rVV10 in VASP. The learned potential PET-MAD ranked its faces and endings, and with D3 chose the arrangement, and but for magnetic metals and some other magnets set the film's thinning and inner displacements and each slab's far face, which DFT holds as they are. r²SCAN+rVV10 in our DFT code (PAW, 480 eV, dipole correction) relaxed up to 6 Å on each side of the interface, and the same atoms of each slab alone, for up to three pairs of endings. The values are those of the pair with the highest work of separation less the cost of its two cuts, which is the potential's less what the bare slabs gain in DFT.", "check_against_measurements": {"summary": "The works were compared with published values for 30 pairs. The 6 pairs of solid elements, whose values rest on estimated surface energies, were 0.27 J/m² off (root mean square), but the 24 of a metal on a carbide, nitride or boride, mostly measured as liquid drops and then raised by 28% (the median by which the solid metals' calculated surface energies exceed their liquids' measured surface tensions), were 1.3 J/m² too high on average, and their differences hardly beat predicting none (1.15 against 1.26 J/m²). The work functions of 41 faces, nearly all of elements, were 0.31 eV off, and 0.11 eV too low on average. Works between other compounds, and the distance, are unchecked. About a fifth of the library was added after this comparison: most of its magnets, ordered alloys and semimetals, every crystal of over 24 atoms, and those with Pr, Nd or a noble gas.", "properties": {"work of separation": {"bar": "missed, with an error in a change of 1.18 J/m², against a bar of 0.45 and 1.44 for predicting no change", "least_change_taken_as_resolved": "1.45 J/m²"}, "contact potential": {"bar": "missed, with an error in a change of 0.41 eV, against a bar of 0.30 and 0.82 for predicting no change", "least_change_taken_as_resolved": "0.45 eV"}}}, "warnings": ["Nothing tests how far the two crystals would react in time, or whether this interface could be grown. Other faces, endings or oxygen contents can give very different values."], "substrate": {"formula": "NbAu2", "space_group": "P6/mmm", "lattice_lengths_A": [4.65, 4.65, 2.733], "face": "(11-20)", "cells_in_the_ending": 1, "outer_planes_before_relaxing": "NbAu₂, NbAu₂ at 2.3 Å", "on_the_relaxed_bare_face": "each element's outermost atom lies at a depth of 0.0 Å for Au and 0.3 Å for Nb", "bare_work_function_eV": 5.14}, "film": {"formula": "Fe", "space_group": "Im-3m", "lattice_lengths_A": [2.855, 2.855, 2.855], "face": "(110)", "cells_in_the_ending": 1, "outer_planes_before_relaxing": "Fe, Fe at 2.0 Å", "note": "The lattice lengths are the unstrained crystal's, and the bare levels the strained film's.", "bare_work_function_eV": 5.11}, "fit": "4 cells of Fe(110) on 1 of NbAu₂(11-20), with [001] along [0001], in 22.0 Å² and 39 atoms; the film is strained by −0.2% and −4.2% in the plane and +2.5% along its normal", "values": {"work_of_separation_J_per_m2": 4.59, "shortest_distance_across_A": 2.64, "contact_potential_eV": -0.02}, "standard_errors": {}, "definitions": {"work_of_separation_J_per_m2": "The energy to part the interface into two relaxed slabs, with the film still strained.", "shortest_distance_across_A": "The shortest distance between an atom of the substrate and one of the film.", "contact_potential_eV": "The film's work function less the substrate's, on the bare faces that join."}, "search": ["the learned potential PET-MAD, with D3's dispersion, relaxed 32 placings, and has a work of separation of 5.25 J/m² for this one", "NbAu₂ ends, before relaxing and in one cell of its face, in NbAu₂, NbAu₂ at 2.3 Å", "the potential has no spin, and was given Cr in place of Fe", "in the search, ferromagnetic Fe kept its bulk's structure throughout"], "other_endings": [], "bonding": "shortest distance across 2.64 Å (Fe–Au, the film's atom first); contacts within 1.17 times their covalent radii and 0.7 Å of both atoms' shortest: Fe–Au 27.3 per nm² at 2.64–2.72 Å, Fe–Nb 18.2 per nm² at 2.71–3.07 Å", "structure": {"cell_A": [[2.734, 0.0, 0.0], [0.0, 8.055, 0.0], [0.0, 0.0, 35.84]], "symbols": "Nb Au Au Nb Au Au Nb Au Au Nb Au Au Nb Au Au Fe Fe Fe Fe Fe Fe Fe Fe Fe Fe Fe Fe Fe Fe Fe Fe Fe Fe Fe Fe Fe Fe Fe Fe", "substrate_atoms": 15, "positions_from_the_learned_potential_A": [[0.0, 0.0, 7.23], [1.37, 5.47, 6.9], [1.37, 2.59, 6.89], [2.73, 4.03, 9.26], [1.37, 1.36, 9.37], [1.36, 6.7, 9.37], [0.0, 8.05, 11.67], [1.37, 5.37, 11.67], [1.37, 2.68, 11.67], [0.0, 4.03, 13.99], [1.37, 1.35, 13.97], [1.37, 6.71, 13.97], [0.0, 8.05, 16.27], [1.36, 5.4, 16.32], [1.36, 2.65, 16.32], [2.73, 8.05, 28.95], [1.36, 8.05, 26.88], [2.73, 8.05, 24.81], [1.36, 8.05, 22.74], [2.73, 8.05, 20.67], [1.36, 8.05, 18.6], [2.73, 4.02, 28.95], [1.36, 4.02, 26.88], [2.73, 4.02, 24.81], [1.36, 4.02, 22.74], [2.73, 4.02, 20.67], [1.36, 4.02, 18.6], [1.36, 2.01, 28.95], [2.73, 2.01, 26.88], [1.36, 2.01, 24.81], [2.73, 2.01, 22.74], [1.36, 2.01, 20.67], [2.73, 2.01, 18.6], [1.36, 6.04, 28.95], [2.73, 6.04, 26.88], [1.36, 6.04, 24.81], [2.73, 6.04, 22.74], [1.36, 6.04, 20.67], [2.73, 6.04, 18.6]], "relaxed_positions_A": [[0.0, 0.0, 7.23], [1.37, 5.47, 6.9], [1.37, 2.59, 6.89], [2.73, 4.03, 9.26], [1.37, 1.36, 9.37], [1.36, 6.7, 9.37], [0.0, 8.05, 11.67], [1.37, 5.37, 11.67], [1.37, 2.68, 11.67], [-0.0, 4.03, 14.0], [1.37, 1.35, 13.98], [1.37, 6.7, 13.98], [-0.0, 8.05, 16.26], [1.36, 5.42, 16.35], [1.36, 2.64, 16.35], [2.73, 8.05, 28.94], [1.36, 8.05, 26.87], [2.73, 8.05, 24.8], [1.36, 8.05, 22.73], [2.73, 8.05, 20.67], [1.36, 8.05, 18.6], [2.73, 4.02, 28.94], [1.36, 4.02, 26.87], [2.73, 4.02, 24.8], [1.36, 4.02, 22.73], [2.73, 4.02, 20.68], [1.36, 4.03, 18.59], [1.36, 2.01, 28.94], [2.73, 2.01, 26.87], [1.36, 2.01, 24.8], [2.73, 2.01, 22.73], [1.36, 2.01, 20.66], [2.73, 1.98, 18.6], [1.36, 6.04, 28.94], [2.73, 6.04, 26.87], [1.36, 6.04, 24.8], [2.73, 6.04, 22.73], [1.36, 6.04, 20.66], [2.73, 6.07, 18.6]], "largest_force_eV_per_A": 0.065}, "run_times": ["structure search with the learned potential PET-MAD and D3 (39 atoms): 70 s on 16 vCPUs (AMD EPYC).", "r²SCAN+rVV10 relaxation of a slab in our DFT code, 3 runs (15 to 39 atoms): 20 to 158 s each on 16 vCPUs (AMD EPYC).", "r²SCAN+rVV10 single point of a slab in our DFT code, 3 runs (15 to 39 atoms): 15 to 331 s each on 16 vCPUs (AMD EPYC)."]}